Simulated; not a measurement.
{"formula": "LaAuAs", "space_group": "P6_3/mmc", "property": "Mössbauer parameters", "of": {"nucleus": "197Au"}, "method": {"name": "r²SCAN", "program": "dft", "known_error": "Those of linear gold(I) were 11 to 38% too small, and those of square-planar gold(III) up to 1.9 mm/s off, most of all where the measured one is near zero."}, "notes": ["Spin–orbit coupling is left out, which can move the gradients at and beside Au. In our tests it moved some heavy elements' by next to nothing, and Bi's in Bi₂Se₃ by over half.", "The line was fitted to shifts from −1.47 to +2.45 mm/s, so one outside that range may be further off."], "values": {"sites": {"Au": {"isomer_shift_mm_per_s": null, "quadrupole_splitting_mm_per_s": -0.55, "Vzz_1e21_V_per_m2": -5.21, "asymmetry": 0, "Vzz_axis": "along c"}}}, "structure": {"cell": {"a": 4.488, "c": 16.602}, "sites": [["La", "2a", 0, 0, 0], ["La", "2b", 0, 0, 0.25], ["Au", "4f", "1/3", "2/3", 0.1527], ["As", "4f", "1/3", "2/3", 0.6081]], "relaxed_in": "r²SCAN", "starting_structure": "a calculated one from the Alexandria database"}, "ground_state": {"method": "r²SCAN", "program": "dft", "energy_above_hull_meV_per_atom": 75, "magnetic_order": "none"}, "notes_on_the_results": {"notes": ["The parameters are for atoms at rest. Velocities are for the γ ray of 77.3 keV. The splitting has the sign of eQVzz, for the ground level's tabulated quadrupole moment Q of +547 mb (Stone, IAEA, INDC(NDS)-0833, 2021).", "At Au the isomer shift comes out as +3.42 mm/s.", "By Löwdin's projections in the DFT code, Au's d orbitals hold 9.58 electrons, and dxy + dx²−y² − (dxz + dyz)/2 − dz² is −0.06, with z along the axis of Vzz. These counts move charge from anions to cations, so they compare only between sites with like neighbours, and to about 0.03 electron. A positive imbalance makes Vzz more positive, but uneven p orbitals, which aren't counted, often outweigh it.", "The isomer shift is against a source in Pt, from the density at the nucleus by a straight line that is fitted to the measured shifts of 12 sites. It misses those by nearly a fifth of their range, so the shift isn't given as a value."]}, "run_times": {"this_property": ["r²SCAN single point with electric field gradients (12 atoms, 784 k-points): 96 s on 4 vCPUs (Intel Xeon).", "r²SCAN single point with electric field gradients on a coarser k-mesh as a check (12 atoms, 363 k-points): 40 s on 4 vCPUs (Intel Xeon).", "r²SCAN single point (12 atoms, 363 k-points): 45 s on 4 vCPUs (Intel Xeon).", "Together these used 12 vCPU-minutes."]}}